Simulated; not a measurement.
{"formula": "Ba6P2I3Cl", "space_group": "C2/m", "property": "Bader charges", "method": {"name": "r²SCAN+rVV10, with Bader's analysis of the density", "program": "our DFT code", "known_error": "In our tests on over 100 crystals, our DFT code's and VASP's mean charges of an element differed by 0.01 e in the median, and by about 0.3 e at most, in perchlorates, where our DFT code's match a calculation with all the electrons."}, "notes": ["A Bader charge is not an oxidation state: in a salt it's usually smaller, and in an alloy it also counts how the atoms share the space.", "Our own script averages the atoms' charges, and gives any maximum of the density on a bond between two like atoms of a non-metal or metalloid to those atoms.", "Electrons between the atoms, as in an electride, count as an atom's unless the density has a maximum there.", "The values leave out spin–orbit coupling."], "structure": {"cell": {"a": 8.089, "b": 13.985, "c": 8.533, "beta": 108.27}, "sites": [["Ba", "4i", 0.2249, 0, 0.2091], ["Ba", "8j", 0.2431, 0.3275, 0.2117], ["P", "4g", 0, 0.1671, 0], ["I", "2c", 0, 0, 0.5], ["I", "4h", 0, 0.3366, 0.5], ["Cl", "2b", 0, 0.5, 0]], "relaxed_in": "r²SCAN+rVV10", "starting_structure": "a calculated one from the Alexandria database"}, "values": {"mean_charges_e": {"Ba": 1.27, "P": -2.0, "I": -0.9, "Cl": -0.93}, "mean_basin_volumes_Å3": {"Ba": 30.5, "P": 43.3, "I": 51.6, "Cl": 34.1}}, "ground_state": {"method": "r²SCAN+rVV10", "program": "our DFT code", "energy_above_hull_meV_per_atom": 0, "magnetic_order": "none"}, "run_times": {"this_property": ["Our DFT code, r²SCAN+rVV10 single point with Bader charges (12 atoms, 200 k-points): 52 s on 16 vCPUs (Intel Xeon)."]}}